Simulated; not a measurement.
{"formula": "CuInZrTe2Se", "space_group": "Cmcm", "property": "plasma frequency and Fermi velocity", "method": {"name": "r²SCAN+rVV10", "program": "The DFT code and BoltzTraP2 26.3.1", "known_error": "In our tests on 28 metals, its plasma frequencies missed the measured ones by 13% in the median and were mostly too high, most of all in the magnets Fe and FeSn, at 1.7 and 2.6 times the measured."}, "notes": ["The remaining notes are on the crystal's structure and ground state.", "r²SCAN+rVV10 puts Cu's and Ag's filled d levels too high, so such a compound's gap is typically 0.6 to 1.1 eV too narrow, and can close."], "caution": "Some of these results are doubtful; see the notes after them.", "values": {"plasma_frequency_eV": null, "rms_fermi_velocity_1e5_m_per_s": null, "resistivity_times_mean_free_path_1e-16_ohm_m2": null}, "structure": {"cell": {"a": 3.981, "b": 14.814, "c": 10.257}, "sites": [["Cu", "4c", 0, 0.4701, 0.25], ["In", "4c", 0, 0.7334, 0.25], ["Zr", "4a", 0, 0, 0], ["Te", "8f", 0, 0.361, 0.0542], ["Se", "4c", 0, 0.0653, 0.25]], "relaxed_in": "r²SCAN+rVV10", "starting_structure": "a calculated one from the Open Quantum Materials Database"}, "ground_state": {"method": "r²SCAN+rVV10", "program": "dft", "energy_above_hull_meV_per_atom": 61, "magnetic_order": "none"}, "notes_on_the_results": {"notes": ["BoltzTraP2 interpolated the bands from 16806 irreducible k-points. The sums over the Fermi surface are at 300 K, without spin–orbit coupling. The plasma frequency is Drude's, unscreened. All electrons are taken to have one mean free path λ, which isn't calculated. Correlations that make electrons heavier are left out. The figures below failed a check, so they are only a guide, and aren't given as values.", "The plasma frequency is 0.24 eV along c, 0.23 along a and 0.22 along b, with a root mean square of 0.23. The root-mean-square velocity is 3.13 × 10⁵ m/s. On their own k-mesh, these sums have 0.005 states per eV and atom at the Fermi level.", "The resistivity times λ is 2800 × 10⁻¹⁶ Ω m² along a, 3000 along c and 3700 along b, with a harmonic mean of 3100. A product of over 999 isn't given as a value, since it is only rough, and the k-mesh's noise can make it far too low.", "With under 0.02 states per eV and atom at the Fermi level the sums are unsure, since the k-meshes may miss or misjudge such small pockets of carriers.", "These figures aren't quite converged: between the two densest k-meshes that were used, the lowest, the middle and the highest plasma frequency differ by 0.01, 0.01 and 0.01 eV, and their root mean square by 3%."]}, "run_times": {"this_property": ["r²SCAN+rVV10 single point with band energies, 30 runs (12 atoms, 144 k-points): from 12 s (bands at 66 k-points) to 72 s (bands at 1,293 k-points) on 16 vCPUs (AMD EPYC), summing to 24 min.", "BoltzTraP2, band interpolation and Boltzmann transport, 5 runs (12 atoms, 6 bands): from 2 s (66 irreducible k-points) to 29 s (2,294 irreducible k-points) on 4 vCPUs (Intel Xeon), summing to 42 s.", "BoltzTraP2, band interpolation and Boltzmann transport, 2 runs (12 atoms, 6 bands): 2.3 min (6,055 irreducible k-points) and 21 min (16,806 irreducible k-points) on 32 vCPUs.", "Together these used 19 vCPU-hours."]}}